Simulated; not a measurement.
{"material": "P4/mmm TiAlN₂(001) [rock salt (100)] on Fm-3m Au(100)", "family": "joints between two conductors", "design": {"substrate": "Au", "film": "TiAlN2", "fit": 1}, "method": "One abrupt interface between two stoichiometric slabs in vacuum, at 0 K, with the film strained to the substrate. Indices are on the axes of each space group's standard setting. Each crystal was relaxed beforehand in r²SCAN+rVV10 in VASP. The learned potential PET-MAD ranked its faces and endings, and with D3 chose the arrangement, and but for magnetic metals and some other magnets set the film's thinning and inner displacements and each slab's far face, which DFT holds as they are. r²SCAN+rVV10 in our DFT code (PAW, 480 eV, dipole correction) relaxed up to 6 Å on each side of the interface, and the same atoms of each slab alone, for up to three pairs of endings. The values are those of the pair with the highest work of separation less the cost of its two cuts, which is the potential's less what the bare slabs gain in DFT.", "check_against_measurements": {"summary": "The works were compared with published values for 30 pairs. The 6 pairs of solid elements, whose values rest on estimated surface energies, were 0.27 J/m² off (root mean square), but the 24 of a metal on a carbide, nitride or boride, mostly measured as liquid drops and then raised by 28% (the median by which the solid metals' calculated surface energies exceed their liquids' measured surface tensions), were 1.3 J/m² too high on average, and their differences hardly beat predicting none (1.15 against 1.26 J/m²). The work functions of 41 faces, nearly all of elements, were 0.31 eV off, and 0.11 eV too low on average. Works between other compounds, and the distance, are unchecked. About a fifth of the library was added after this comparison: most of its magnets, ordered alloys and semimetals, every crystal of over 24 atoms, and those with Pr, Nd or a noble gas.", "properties": {"work of separation": {"bar": "missed, with an error in a change of 1.18 J/m², against a bar of 0.45 and 1.44 for predicting no change", "least_change_taken_as_resolved": "1.45 J/m²"}, "contact potential": {"bar": "missed, with an error in a change of 0.41 eV, against a bar of 0.30 and 0.82 for predicting no change", "least_change_taken_as_resolved": "0.45 eV"}}}, "warnings": ["Under this face, TiAlN₂'s ordered cell has planes with unlike shares of Al and Ti, where a random alloy's are alike. So its bare levels and the values belong to this ordering and ending, and needn't be the alloy's.", "TiAlN₂ is a small ordered cell, which stands for a crystal whose mixed atoms are usually disordered.", "Nothing tests how far the two crystals would react in time, or whether this interface could be grown. Other faces, endings or oxygen contents can give very different values."], "substrate": {"formula": "Au", "space_group": "Fm-3m", "lattice_lengths_A": [4.112, 4.112, 4.112], "face": "(100)", "cells_in_the_ending": 1, "outer_planes_before_relaxing": "Au, Au at 2.1 Å", "bare_work_function_eV": 5.14}, "film": {"formula": "TiAlN2", "space_group": "P4/mmm", "lattice_lengths_A": [2.923, 2.923, 4.207], "face": "(001)", "cells_in_the_ending": 1, "outer_planes_before_relaxing": "TiN, AlN at 2.1 Å", "on_the_relaxed_bare_face": "each element's outermost atom lies at a depth of 0.0 Å for N, 0.0 Å for Ti and 2.1 Å for Al", "note": "The lattice lengths are the unstrained crystal's, and the bare levels the strained film's.", "bare_work_function_eV": 1.62}, "fit": "1 cell of TiAlN₂(001) on 1 of Au(100), with [010] along [011], in 8.5 Å² and 18 atoms; the film is strained by −0.5% and −0.5% in the plane and +0.7% along its normal", "values": {"work_of_separation_J_per_m2": 2.23, "shortest_distance_across_A": 2.61, "contact_potential_eV": -3.52}, "standard_errors": {}, "definitions": {"work_of_separation_J_per_m2": "The energy to part the interface into two relaxed slabs, with the film still strained.", "shortest_distance_across_A": "The shortest distance between an atom of the substrate and one of the film.", "contact_potential_eV": "The film's work function less the substrate's, on the bare faces that join."}, "search": ["the learned potential PET-MAD, with D3's dispersion, relaxed 32 placings of 2 pairs of endings, and has a work of separation of 2.24 J/m² for this one", "TiAlN₂ ends, before relaxing and in one cell of its face, in TiN, AlN at 2.1 Å", "TiAlN₂'s indices are on its ordered cell's axes, and its (001) is the (100) face of its parent rock salt"], "other_endings": ["in the same DFT with TiAlN₂ ending in AlN, TiN at 2.1 Å, which ranks 0.30 J/m² behind: contact potential −2.60 eV and work of separation 1.95 J/m², with a bare work function of 2.54 eV for TiAlN₂ and Al–Au nearest across (its joined cell's furthest atom, of Al, moved 0.37 Å)"], "bonding": "shortest distance across 2.61 Å (N–Au, the film's atom first); contacts within 1.17 times their covalent radii and 0.7 Å of both atoms' shortest: Ti–Au 47.3 per nm² at 3.01–3.24 Å", "structure": {"cell_A": [[2.907, 0.0, 0.0], [0.0, 2.907, 0.0], [0.0, 0.0, 38.4]], "symbols": "Au Au Au Au Au Au Al N Ti N Al N Ti N Al N Ti N", "substrate_atoms": 6, "positions_from_the_learned_potential_A": [[1.46, 1.45, 7.58], [0.0, 2.9, 9.62], [1.46, 1.46, 11.68], [0.02, 0.0, 13.74], [1.47, 1.45, 15.79], [0.01, 2.9, 17.84], [0.17, 2.89, 30.73], [1.62, 1.44, 30.82], [1.63, 1.44, 28.65], [0.17, 2.89, 28.65], [0.17, 2.89, 26.56], [1.63, 1.44, 26.56], [1.63, 1.44, 24.46], [0.17, 2.89, 24.5], [0.17, 2.89, 22.37], [1.62, 1.44, 22.4], [1.61, 1.44, 20.18], [0.17, 2.89, 20.43]], "relaxed_positions_A": [[1.46, 1.45, 7.58], [0.0, 2.9, 9.62], [1.46, 1.46, 11.68], [-0.0, 0.0, 13.73], [1.43, 1.46, 15.76], [-0.05, 2.91, 17.8], [0.19, 2.89, 30.77], [1.64, 1.44, 30.86], [1.64, 1.44, 28.69], [0.19, 2.89, 28.69], [0.19, 2.89, 26.6], [1.64, 1.44, 26.6], [1.64, 1.44, 24.48], [0.19, 2.89, 24.51], [0.19, 2.89, 22.36], [1.64, 1.44, 22.38], [1.63, 1.44, 20.15], [0.19, 2.89, 20.41]], "largest_force_eV_per_A": 0.031}, "run_times": ["structure search with the learned potential PET-MAD and D3 (18 atoms): 67 s on 16 vCPUs (AMD EPYC).", "r²SCAN+rVV10 relaxation of a slab in our DFT code, 5 runs (6 to 18 atoms): 16 to 41 s each on 16 vCPUs (AMD EPYC, Intel Xeon).", "r²SCAN+rVV10 single point of a slab in our DFT code, 5 runs (6 to 18 atoms): 6 to 30 s each on 16 vCPUs (AMD EPYC, Intel Xeon)."]}